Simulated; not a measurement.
{"formula": "Ca2TiIr3Ge4", "space_group": "P-4m2", "property": "relaxed structure and formation energy", "method": {"name": "r²SCAN", "program": "dft", "known_error": "On alloys and other crystals with few anions or none in our tests, it missed measured formation enthalpies by 0.05 eV per atom and volumes by 1.5% on average. Its competing phases and elements may have used any of our builds. Put on one zero, their energies agreed within 0.13 meV per atom in nine of ten, but about one magnetic run in fifty ended in another state."}, "notes": ["A learned potential took the relaxation's first steps, and DFT finished it. No distortion of lower symmetry was looked for, except any that an order of spins or orbitals brings, so the crystal may be unstable against one.", "The values with spin–orbit coupling rest on a further run, with no atom moved. All the others leave it out.", "The hull is built from a list of measured and predicted phases of these elements, in the same method. Most of those were relaxed by a learned potential and then loosely by DFT, which in a few left the potential's cell as it was.", "In our tests the cohesive energies of 22 transition metals missed by 0.4 eV per atom on average, and a compound carries its elements' errors in proportion.", "The states at the Fermi level are averaged over about 0.1 eV.", "A label such as Ir1 counts that element's sites, in the structure's order.", "Our list of phases has no other structure of this formula, so none was compared."], "values": {"formation_energy_eV_per_atom": -0.655, "energy_above_hull_meV_per_atom": 97, "cohesive_energy_eV_per_atom": 5.23, "band_gap_eV": 0.0, "states_at_fermi_level_per_eV_per_atom": 0.57, "unenhanced_sommerfeld_coefficient_mJ_per_K2_per_mol_of_atoms": 1.33, "density_g_per_cm3": 9.0, "volume_Å3_per_atom": 18.36, "magnetic_order": "none", "formation_energy_with_spin_orbit_eV_per_atom": -0.65, "band_gap_with_spin_orbit_eV": 0.0, "states_at_fermi_level_with_spin_orbit_per_eV_per_atom": 0.56, "dimensions_of_bonding": 3, "is_polar": false, "nearest_neighbours_Å": {"Ir–Ge": 2.46, "Ti–Ge": 2.58, "Ca–Ge": 3.13}, "neighbours": {"Ca": "8 Ge (4 at 3.13 and 4 at 3.39 Å), 6 Ir (4 at 3.20 and 2 at 3.41 Å) and 2 Ti at 3.41 Å", "Ti": "4 Ge at 2.58 Å, 4 Ir at 2.91 Å and 4 Ca at 3.41 Å", "Ir1": "4 Ge at 2.58 Å, 4 Ti at 2.91 Å and 4 Ca at 3.41 Å", "Ir2": "5 Ge (4 at 2.46 and 1 at 2.51 Å) and 4 Ca at 3.20 Å", "Ge1 and Ge2": "4 Ir at 2.46 Å, 4 Ge at 2.91 Å and 4 Ca at 3.39 Å [distorted cuboctahedron]", "Ge3": "3 Ir (1 at 2.51 and 2 at 2.58 Å), 2 Ti at 2.58 Å and 4 Ca at 3.13 Å"}, "shortest_distances_of_other_pairs_Å": {"Ir–Ir": 3.98}, "lowest_mixture_of_other_formulas": [{"formula": "CaIr2Ge2", "space_group": "I4/mmm", "share_of_atoms": 0.5, "formation_energy_eV_per_atom": -0.736, "structure_is_from": "the Materials Project"}, {"formula": "TiIrGe", "space_group": "Pnma", "share_of_atoms": 0.3, "formation_energy_eV_per_atom": -0.776, "structure_is_from": "the Materials Project"}, {"formula": "CaGe", "space_group": "Cmcm", "share_of_atoms": 0.2, "formation_energy_eV_per_atom": -0.757, "structure_is_from": "the Materials Project"}], "energy_above_that_mixture_meV_per_atom": 97}, "structure": {"cell": {"a": 4.116, "c": 10.837}, "sites": [["Ca", "2g", 0, 0.5, 0.2514], ["Ti", "1a", 0, 0, 0], ["Ir", "1b", 0.5, 0.5, 0], ["Ir", "2g", 0, 0.5, 0.6249], ["Ge", "1c", 0.5, 0.5, 0.5], ["Ge", "1d", 0, 0, 0.5], ["Ge", "2g", 0, 0.5, 0.8561]], "relaxed_in": "r²SCAN", "before_relaxation": {"source": "a calculated one from the Alexandria database", "space_group": "P-4m2", "cell": {"a": 4.159, "c": 10.876}, "sites": [["Ca", "2g", 0, 0.5, 0.2519], ["Ti", "1a", 0, 0, 0], ["Ir", "1b", 0.5, 0.5, 0], ["Ir", "2g", 0, 0.5, 0.6256], ["Ge", "1c", 0.5, 0.5, 0.5], ["Ge", "1d", 0, 0, 0.5], ["Ge", "2g", 0, 0.5, 0.8568]]}}, "notes_on_the_results": {"notes": ["The formation energy is relative to fcc Ca, ω-Ti (lower in r²SCAN than its usual form), fcc Ir and diamond Ge.", "No lower state came from starting with parallel or opposed spins."]}, "run_times": {"relaxation_and_ground_state": ["The learned potential PET-MAD, first guess at the structure, which DFT may not use (10 atoms): 15 s on 4 vCPUs (AMD EPYC).", "r²SCAN single point, 8 runs (10 atoms): from 10 s (196 k-points, light settings) to 29 s (196 k-points, spin-polarised, light settings) on 4 vCPUs, summing to 2.5 min.", "r²SCAN single point, 3 runs (20 atoms, spin-polarised, light settings): from 15 s (98 k-points) to 27 s (128 k-points) on 16 vCPUs (AMD EPYC), summing to 59 s.", "r²SCAN relaxation (10 atoms, 196 k-points, 5 steps): 29 s on 4 vCPUs (Intel Xeon).", "r²SCAN single point with band energies (10 atoms, 256 k-points, bands at 126 k-points): 16 s on 16 vCPUs (Intel Xeon).", "r²SCAN single point with density of states (10 atoms, 147 k-points, 1,176-point k-mesh for the density of states): 38 s on 4 vCPUs (Intel Xeon).", "r²SCAN+SOC single point with density of states (10 atoms, 147 k-points, 1,176-point k-mesh for the density of states): 85 s on 16 vCPUs (Intel Xeon).", "Together these used 58 vCPU-minutes."]}}